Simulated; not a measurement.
{"formula": "Ga3Al2", "space_group": "Fdd2", "property": "orbital make-up of the electronic states", "method": {"name": "r²SCAN, with Löwdin's projections of the states", "program": "our DFT code", "known_error": "In our tests on 61 crystals, our DFT code and VASP agreed within 0.05 eV on a centre and 1 point on a share nine times in ten, but another choice of orbitals often changes a share by 10 to 60% of itself, and typically moves a centre by 0.1 eV, or by 0.3 for an early metal's d and 0.7 for a metal's p."}, "notes": ["Our DFT code projects the states on free atoms' orbitals, made orthogonal by Löwdin's method, and our own script averages over energy, so counts and shares are approximate.", "A shell's centre is the mean energy of the middle 80% of its filled states, over all its element's atoms, and its marks are the means around their 10% and 90% points. Its count includes its share of the bonds, so a formally empty shell has one too.", "Energies are from the Fermi level, and states are counted down to −17 eV. A shell may have gaps between its marks, so its centre is a mean and needn't be a level. Weight in a distant band can pull a mark far out, and the centre too.", "Densities of states are of both spins, and are converged to about 5%, except beside narrow peaks and in dips. Those at the Fermi level are averaged over about 0.1 eV, so beside a steep edge they take in its tail.", "The rest of the states lies in shells that aren't named, such as most elements' outer s, or in no orbital, as between the atoms.", "The remaining notes are on the crystal's structure and ground state.", "Another structure of this formula, one from Alexandria in space group P1, lies 5 meV per atom below the crystal."], "structure": {"cell": {"a": 5.917, "b": 13.453, "c": 8.76}, "sites": [["Ga", "8a", 0, 0, 0], ["Ga", "16b", 0.055, 0.0992, 0.5985], ["Al", "16b", 0.0501, 0.3032, 0.5304]], "relaxed_in": "r²SCAN", "starting_structure": "a calculated one from the Alexandria database"}, "values": {"filled_shells": {"Ga 4s": {"electrons_per_atom": 1.2, "centre_eV": -5.7, "lower_mark_eV": -10.1, "upper_mark_eV": -1.3}, "Ga 4p": {"electrons_per_atom": 2.0, "centre_eV": -4.03, "lower_mark_eV": -9.0, "upper_mark_eV": -0.7}, "Al 3p": {"electrons_per_atom": 1.9, "centre_eV": -4.57, "lower_mark_eV": -9.5, "upper_mark_eV": -0.8}}, "states_at_the_fermi_level_per_eV_per_atom": 0.36, "mean_states_per_eV_per_atom_in_ranges_from_the_fermi_level": {"−1.5 to 0 eV": 0.37, "−0.3 to 0 eV": 0.36, "0 to 0.3 eV": 0.38, "0 to 1.5 eV": 0.38}, "shares_at_the_fermi_level_percent": {"Ga 4p": 46, "Al 3p": 25, "Ga 4s": 15, "the rest": 13}, "states_at_the_fermi_level_per_eV_per_atom_of_its_element": {"Ga 4s": 0.092, "Ga 4p": 0.28, "Al 3p": 0.23}}, "ground_state": {"method": "r²SCAN", "program": "our DFT code", "energy_above_hull_meV_per_atom": 121, "magnetic_order": "none"}, "notes_on_the_results": {"notes": ["Within 1.5 eV of the Fermi level the density of states, per eV and atom and averaged over about 0.1 eV, is highest (0.41) at +1.45 eV. Within 1.5 eV of the Fermi level it is lowest (0.34) at −1.00 eV."]}, "run_times": {"this_property": ["Our DFT code, r²SCAN single point with density of states (10 atoms, 8×8×8 k-mesh, 14×14×14 k-mesh for the density of states): 64 s on 16 vCPUs (Intel Xeon)."]}}